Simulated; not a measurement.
{"formula": "Na3Ni3IO8", "space_group": "R-3m", "property": "effective masses", "method": {"name": "r²SCAN+U without spin–orbit coupling or phonons, as the bare bands' conductivity masses, averaged over each edge's carriers at 300 K", "program": "The DFT code and BoltzTraP2 26.3.1"}, "notes": ["A carrier's mass is the harmonic mean over directions.", "The distance to the next band is the least at one k-point, among the states within 0.1 eV of the edge.", "A density-of-states mass is that of one band with both spins which would hold as many carriers.", "The moments are held in their order, which a real crystal may have lost at 300 K. Another order, even of nearly the same energy, can halve or double a heavy mass.", "Values are capped at 50 mₑ. A heavier mass is only rough, and the interpolation's noise can make it far too light.", "These masses can depend strongly on the U, and with the same U two codes differed by a quarter in one of our tests. Real carriers in such a crystal may hop as small polarons, which are left out.", "Coordinates of k are in the reciprocal axes of the conventional cell.", "The remaining notes are on the crystal's structure and ground state.", "In our tests on oxides of divalent Mn or Ni, the gap in r²SCAN with a U was mostly too narrow, by up to 1.8 eV.", "r²SCAN+U can choose the wrong magnetic order, or give one to a crystal that really has none."], "caution": "Some of these results are doubtful; see the notes after them.", "values": {"electron_mass_mₑ": 0.65, "electron_density_of_states_mass_mₑ": 0.41, "effective_density_of_conduction_states_at_300_K_per_cm3": 6.5e+18, "conduction_bottom_at": "Γ", "distance_to_the_next_conduction_band_of_its_spin_eV": 2.07, "distance_to_the_conduction_bottom_of_the_other_spin_eV": 0.1, "hole_mass_mₑ": 5.8, "hole_masses_by_direction_mₑ": {"in the ab plane": 4.0, "along c": "over 50"}, "hole_density_of_states_mass_mₑ": 13, "effective_density_of_valence_states_at_300_K_per_cm3": 1.2e+21, "valence_top_at": "zone-boundary point k = (0, 0, 1.5)", "distance_to_the_next_valence_band_of_its_spin_eV": 0.0, "distance_to_the_valence_top_of_the_other_spin_eV": 0.46}, "structure": {"cell": {"a": 6.113, "c": 16.245}, "sites": [["Na", "9d", 0.5, 0, 0.5], ["Ni", "9e", 0.5, 0, 0], ["I", "3a", 0, 0, 0], ["O", "6c", 0, 0, 0.2705], ["O", "18h", 0.1477, 0.8523, 0.0657]], "relaxed_in": "r²SCAN+U (U = 2.4 eV on Ni)", "starting_structure": "a calculated one from the Alexandria database"}, "ground_state": {"method": "r²SCAN+U", "program": "dft", "energy_above_hull_meV_per_atom": 30, "magnetic_order": "ferromagnetic", "kind_of_order_is_decided_in_this_method": false}, "notes_on_the_results": {"notes": ["The valence band comes within 0.02 eV of its top at Γ too.", "Holes, whose edge lies at the zone-boundary point k = (0, 0, 1.5): 3.99 mₑ in the ab plane and 66 along c, with a harmonic mean of 5.81. Their band comes within 0.02 eV of that edge at Γ, where the gap counts as direct. Their density-of-states mass, that of one band with both spins which would hold as many carriers as all their valleys do, is 13.3 mₑ. Two bands of one spin meet at the edge, to within 5 meV. The other spin's edge lies about 0.46 eV lower.", "The gap of these bands, 1.37 eV, is well under HSE06's, 2.45, but HSE06 can overstate the gaps of such compounds, so either may be the nearer.", "The remaining notes are on the crystal's structure and ground state.", "The magnetic order is undecided, since the lowest states are too close to rank with confidence."], "on_the_method": {"known_error": "We have no test on magnets or on bands as narrow as its holes', whose masses depend strongly on the functional and the U, and whose real carriers often hop as small polarons."}}, "run_times": {"this_property": ["r²SCAN+U single point with band energies, 5 runs (15 atoms, 6×6×6 k-mesh, spin-polarised): from 10 s (bands at 44 k-points) to 72 s (bands at 320 k-points) on 16 vCPUs, summing to 2.9 min.", "r²SCAN+U single point with band energies (15 atoms, 6×6×6 k-mesh, bands at 1 k-point, spin-polarised): 36 s on 4 vCPUs (Intel Xeon).", "BoltzTraP2, band interpolation and Boltzmann transport (15 atoms, 6 bands, 540 irreducible k-points): 7 s on 4 vCPUs (Intel Xeon).", "Together these used 50 vCPU-minutes."]}}